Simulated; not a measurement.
{"formula": "GeSb2Te4", "space_group": "R3m", "property": "Seebeck coefficient against doping and temperature", "of": {"carriers": "electrons"}, "method": {"name": "Boltzmann equation at a constant relaxation time, on r²SCAN's bands with spin–orbit coupling and without rVV10", "program": "The DFT code and BoltzTraP2 26.3.1", "known_error": "In our tests on six undoped semimetals at 300 K, it had the wrong sign in four, and missed the measured coefficients by 9 to 177 μV/K. In later tests with the DFT code on ScAs and WSi₂, whose bands overlap by over 1 eV, it had the right signs, and missed their small coefficients by up to 7 μV/K. In our tests on 18 doped crystals with gaps under 1 eV in r²SCAN, it missed 76 measured coefficients by 24 μV/K in the median, and nine in ten by under 100."}, "notes": ["BoltzTraP2 interpolated the bands from 493 k-points that symmetry leaves distinct, and misses further points near the edges by about 5 meV.", "Each mass is that of one parabolic band with as many electrons and the same conductivity or Seebeck coefficient. Those are of the electrons alone, and count the undoped crystal's own among them.", "The values without an axis are for grains of all orientations side by side.", "While one sign of carrier conducts, the coefficient depends on how the relaxation time changes with energy, and not on its length. The second set of values has scattering in proportion to the density of states, which in doped crystals missed measurements by more, nearly always falling short, and sometimes had the wrong sign. Among undoped semimetals it had the measured sign in CoSi, NbP, NbAs, TaAs and ScAs, but on r²SCAN's bands not in Fe₂VAl.", "Doping only moves the Fermi level in the static crystal's bands, which is crude at 10²¹ per cm³. Phonon drag and polarons are left out, and whether the crystal can be so doped or so heated isn't calculated.", "The remaining notes are on the crystal's structure and ground state.", "Without spin–orbit coupling, a narrow gap in r²SCAN+rVV10 of a compound of Sb, Te, Hg or Tl can be too wide as well as too narrow.", "With spin–orbit coupling a gap in r²SCAN+rVV10 is usually too narrow, so it needn't be nearer the real one than the gap without."], "caution": "Some of these results are doubtful; see the notes after them.", "values": {"net_doping_per_cm3": [1e+18, 1e+19, 1e+20, 1e+21], "seebeck_coefficient_microvolt_per_K": {"300 K": [41, -2, -48, -56], "600 K": [40, 21, -92, -94], "900 K": [24, 14, -83, -121]}, "seebeck_coefficient_with_scattering_by_density_of_states_microvolt_per_K": {"300 K": [2, -14, 4, -1], "600 K": [1, -2, -4, -2], "900 K": [7, 6, 1, 0]}, "seebeck_coefficient_by_axis_microvolt_per_K": {"a": {"300 K": [28, -15, -48, -53], "600 K": [25, 6, -91, -87], "900 K": [12, 2, -85, -112]}, "c": {"300 K": [118, 96, -44, -71], "600 K": [135, 123, -99, -122], "900 K": [94, 82, -69, -159]}}, "conductivity_over_relaxation_time_1e18_per_ohm_m_s": {"300 K": [3.4, 3.2, 8.4, 59], "600 K": [6.1, 6.0, 8.5, 55], "900 K": [9.8, 9.7, 11, 50]}, "conductivity_over_relaxation_time_by_axis_1e18_per_ohm_m_s": {"a": {"300 K": [4.3, 4.3, 12, 73], "600 K": [7.8, 7.8, 12, 67], "900 K": [12, 12, 14, 61]}, "c": {"300 K": [1.4, 1.1, 1.3, 33], "600 K": [2.5, 2.3, 1.9, 30], "900 K": [4.5, 4.3, 3.9, 27]}}, "undoped_seebeck_coefficient_microvolt_per_K": {"300 K": 46, "600 K": 42, "900 K": 25}, "undoped_seebeck_coefficient_with_scattering_by_density_of_states_microvolt_per_K": {"300 K": 3, "600 K": 2, "900 K": 8}, "undoped_seebeck_coefficient_by_axis_microvolt_per_K": {"a": {"300 K": 33, "600 K": 27, "900 K": 13}, "c": {"300 K": 119, "600 K": 136, "900 K": 95}}, "undoped_conductivity_over_relaxation_time_1e18_per_ohm_m_s": {"300 K": 3.4, "600 K": 6.1, "900 K": 9.8}, "undoped_conductivity_over_relaxation_time_by_axis_1e18_per_ohm_m_s": {"a": {"300 K": 4.3, "600 K": 7.9, "900 K": 12}, "c": {"300 K": 1.5, "600 K": 2.5, "900 K": 4.5}}, "undoped_carriers_of_each_sign_per_cm3": {"300 K": 1e+19, "600 K": 2.7e+19, "900 K": 5.9e+19}, "fermi_level_above_the_conduction_band_bottom_eV": {"300 K": [0.03, 0.05, 0.18, 0.44], "600 K": [0.04, 0.05, 0.15, 0.42], "900 K": [0.05, 0.05, 0.12, 0.39]}, "conductivity_mass_in_electron_masses": {"300 K": [0.21, 0.21, 0.34, 0.47], "600 K": [0.29, 0.29, 0.37, 0.52], "900 K": [0.38, 0.38, 0.42, 0.57]}, "seebeck_mass_in_electron_masses": {"300 K": [0.33, 0.33, 0.36, 1.9], "600 K": [0.39, 0.4, 0.51, 1.7], "900 K": [0.63, 0.63, 0.75, 1.5]}, "highest_power_factor_over_relaxation_time_1e10_W_per_m_K2_s": {"300 K": 19, "600 K": 48, "900 K": 72}, "doping_at_that_power_factor_per_cm3": {"300 K": 1e+21, "600 K": 1e+21, "900 K": 1e+21}, "seebeck_coefficient_at_that_power_factor_microvolt_per_K": {"300 K": -56, "600 K": -94, "900 K": -121}, "with_a_coefficient_of_at_least_100_microvolt_per_K": {"highest_power_factor_over_relaxation_time_1e10_W_per_m_K2_s": {"600 K": 47}, "doping_at_that_power_factor_per_cm3": {"600 K": 8e+20}, "seebeck_coefficient_at_that_power_factor_microvolt_per_K": {"600 K": -101}}, "overlap_of_these_bands_eV": 0.05}, "structure": {"cell": {"a": 4.243, "c": 41.948}, "sites": [["Ge", "3a", 0, 0, 0], ["Sb", "3a", 0, 0, 0.1452], ["Sb", "3a", 0, 0, 0.5739], ["Te", "3a", 0, 0, 0.2821], ["Te", "3a", 0, 0, 0.4379], ["Te", "3a", 0, 0, 0.7], ["Te", "3a", 0, 0, 0.8603]], "relaxed_in": "r²SCAN+rVV10", "starting_structure": "a calculated one from the Materials Project"}, "ground_state": {"method": "r²SCAN+rVV10", "program": "dft", "energy_above_hull_meV_per_atom": 15, "magnetic_order": "none"}, "notes_on_the_results": {"notes": ["The undoped crystal's own electrons and holes change the coefficient by 10 μV/K or more up to 10¹⁹ per cm³ at 300 K, up to 10²⁰ at 600 K and up to 10²⁰ at 900 K, and the second set's often at heavier doping and lower temperature too. Those values, of which some even have their sign reversed, hang on the overlap, and on giving electrons and holes the same relaxation time. r²SCAN can close a real gap. HSE06 gives these bands no gap.", "The bands have an overlap of 0.05 eV, against a gap of 0.25 eV without spin–orbit coupling. A narrow gap or an overlap can change much with the method, and these results with it.", "Within 0.3 eV of their bottom, the conduction bands have minima at Γ (one valley).", "The undoped values hang on the overlap, and the coefficient above all on the assumption that electrons and holes have the same relaxation time.", "The highest power factor is sought among the dopings of 10¹⁷ to 10²¹ per cm³ that give the coefficient the carriers' own sign, and leave the Fermi level within 0.5 eV of the overlap. At 300, 600 and 900 K it is still rising at one of those limits. At 300 and 600 K its coefficient is under 100 μV/K in size, so the carriers' own conduction of heat would leave a poor thermoelectric.", "The remaining notes are on the crystal's structure and ground state.", "Another structure of this formula, one from Alexandria in space group R-3m, lies 7 meV per atom below the crystal."]}, "run_times": {"this_property": ["r²SCAN single point, 2 runs (7 atoms): 5 s (49 k-points) and 8 s (196 k-points) on 4 vCPUs (AMD EPYC 9R45).", "r²SCAN single point with band energies, 3 runs (7 atoms, 121 k-points): from 6 s (bands at 3 k-points) to 14 s (bands at 88 k-points) on 4 vCPUs, summing to 30 s.", "r²SCAN+SOC single point with band energies, 4 runs (7 atoms, 100 k-points): from 9 s (bands at 24 k-points) to 79 s (bands at 261 k-points) on 16 vCPUs (AMD EPYC), summing to 2.7 min.", "BoltzTraP2, band interpolation and Boltzmann transport (7 atoms, 14 bands, 493 irreducible k-points): 19 s on 4 vCPUs (AMD EPYC).", "BoltzTraP2, band interpolation and search for valleys (7 atoms, 14 bands, 493 irreducible k-points): 16 s on 4 vCPUs (AMD EPYC).", "Together these used 48 vCPU-minutes."]}}